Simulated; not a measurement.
{"formula": "ScAlSi", "space_group": "P-62m", "property": "optical response and colour of a metal", "method": {"name": "r²SCAN", "program": "dft", "known_error": "In our tests on 21 metals, its reflectance near 633 nm missed the measured one by 4 percentage points in the median, but by 19 to 28 in copper, TiN and AuAl₂, and in an earlier test by 38 in VN."}, "notes": ["The spectrum is that of independent particles, without local fields or spin–orbit coupling. The free electrons' damping isn't calculated, but taken as 0.1 eV. The transitions between bands are smeared by 0.1 eV, and their lifetimes, which would smooth peaks and dips, are left out.", "A reflectance is a flat surface's at normal incidence, and the colour is that of its mirror reflection in daylight. They and ε are means over polarisations. The film is free-standing and has that mean ε, and the sunlight is AM1.5G. The sphere is far smaller than the wavelength, and a value for a range is a mean over photon energy.", "The lowest plasmon is taken as the first energy at which ε₁ rises through zero with an ε₂ under 2, or under 5 if that zero is sharp. The strongest peak of energy loss can lie far higher. Over 8 eV ε₁ often grazes zero, so the plasmon can be many eV wide, and another zero could have counted. Its energy hasn't been tested against measurement."], "caution": "The crystal's structure or ground state is in some doubt; see the notes after the results.", "values": {"unscreened_plasma_energy_of_free_electrons_eV": 2.59, "least_unscreened_plasma_energy_over_polarisations_eV": 2.41, "polarisation_of_plasmon_and_onset": "along c", "lowest_plasmon_eV": 16.41, "interband_onset_eV": null, "reflectance_percent": {"450 nm": 54, "550 nm": 56, "633 nm": 57, "650 nm": 56}, "permittivity_at_633_nm": {"ε1": 4.9, "ε2": 28}, "interband_ε2": {"0.5 eV": 49, "0.75 eV": 52, "1 eV": 42, "1.25 eV": 33, "1.5 eV": 32, "2 eV": 28, "3 eV": 18, "5 eV": 9.2}, "colour_CIELAB": {"L*": 79, "a*": 1, "b*": 1, "C*": 2}, "sunlight_absorbed_by_an_opaque_piece_percent": 42, "daylight_through_a_10_nm_film_percent": 18, "width_of_hyperbolic_range_eV": 0.0, "absorption_of_a_small_sphere_in_water_um2_per_um3": {"400 to 700 nm": 12, "700 to 1350 nm": 4.1}, "mean_interband_ε2_from_800_to_2500_nm": 41}, "structure": {"cell": {"a": 6.78, "c": 3.857}, "sites": [["Sc", "3f", 0.3898, 0, 0], ["Al", "3g", 0.7405, 0, 0.5], ["Si", "1a", 0, 0, 0], ["Si", "2d", "1/3", "2/3", 0.5]], "relaxed_in": "r²SCAN", "starting_structure": "a calculated one from the Open Quantum Materials Database"}, "ground_state": {"method": "r²SCAN", "program": "dft", "energy_above_hull_meV_per_atom": 54, "magnetic_order": "none"}, "notes_on_the_results": {"notes": ["The free electrons' plasma energy is 2.59 eV (2.4 across c and 2.9 along c). The plasmon is given for light polarised along c, where the crystal conducts best. That polarisation's ε₁ first rises through zero at 0.48 eV, but with an ε₂ of 50 that is too damped to count as a plasmon. The lowest zero that is sharp, or has little loss, is the plasmon at 16.41 eV.", "For light polarised along c, the ε₂ of the transitions between bands is already over 1 at 0.3 eV, the lowest energy that is looked at, so no onset is given. A clear window, in which it stays under 1 just above the plasmon, is looked for only where the plasmon lies under 5 eV.", "The absorption of a small sphere of it in water has no strong, clear peak between 0.5 and 5 eV, but rises to 57 μm² per μm³ by 5 eV. The sphere's plasmon needs ε₁ near −3.5 and a small ε₂.", "From 2.69 eV to 3.71 eV, ε₁ is negative for one polarisation and positive for another, and that is the widest of several such stretches. But to count as hyperbolic it has to be larger in size than ε₂ in both, and no such range is 0.05 eV wide. Within that stretch it comes nearest at 3.60 eV, where ε is −4.6 + 17i across c and 5.6 + 21i along c.", "The remaining notes are on the crystal's structure and ground state.", "Another structure of this formula, one built by analogy with a form of ScAlGe, in space group Cmcm, lies 43 meV per atom below the crystal."]}, "run_times": {"this_property": ["r²SCAN single point with independent-particle optics (9 atoms, 539 k-points, 89 bands, k·p interpolation between the k-points): 44 s on 4 vCPUs (Intel Xeon)."]}}